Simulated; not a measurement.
{"formula": "Cs2HgZn3F12", "space_group": "C2/m", "property": "electric field gradients and quadrupole couplings", "method": {"name": "r²SCAN", "program": "dft", "known_error": "These runs use the DFT code's usual PAW data, as the ground state did."}, "notes": ["The gradients are for atoms at rest. Vzz is the tensor's principal value of largest size. A coupling is the size of eQVzz/h, for the isotope's tabulated quadrupole moment Q (Stone, IAEA, INDC(NDS)-0833, 2021). A site's number counts its element's sites in the structure's order.", "Spin–orbit coupling is left out, which can move the gradients at and beside Hg. In our tests it moved some heavy elements' by next to nothing, and Bi's in Bi₂Se₃ by over half.", "We haven't compared a gradient at Hg with measurement, so the known error doesn't cover it.", "The gradients are those of the magnetic state, whose order, uneven filling of the orbitals or slight distortion can give a site a gradient or an asymmetry that the structure's symmetry forbids. Where it makes a site's atoms differ, the largest is given. An NQR line leaves out the hyperfine field of that order, which would split it.", "The remaining notes are on the crystal's structure and ground state.", "Without a U, r²SCAN can turn an insulating oxide or halide with moments into a metal.", "r²SCAN can give a metal moments that are too large, or that the real one lacks, and can choose the wrong order."], "caution": "Some of these results are doubtful; see the notes after them.", "values": {"sites": {"Cs": {"Vzz_1e21_V_per_m2": -1.16, "asymmetry": 0.83, "isotope": "133Cs", "quadrupole_coupling_size_MHz": 0.096, "highest_NQR_line_MHz": 0.019}, "Hg": {"Vzz_1e21_V_per_m2": 10.5, "asymmetry": 0.48, "Vzz_axis": "at 16° to its shortest bond (to F)", "isotope": "201Hg", "quadrupole_coupling_size_MHz": 98.6, "highest_NQR_line_MHz": 51.1}, "Zn1": {"Vzz_1e21_V_per_m2": 3.19, "asymmetry": 0.17, "isotope": "67Zn", "quadrupole_coupling_size_MHz": 9.42, "highest_NQR_line_MHz": 2.81}, "Zn2": {"Vzz_1e21_V_per_m2": 0.94, "asymmetry": 0.37, "isotope": "67Zn", "quadrupole_coupling_size_MHz": 2.78, "highest_NQR_line_MHz": 0.813}, "F1": {"Vzz_1e21_V_per_m2": 17.9, "asymmetry": 0.23}, "F2": {"Vzz_1e21_V_per_m2": 13.5, "asymmetry": 0.17}, "F3": {"Vzz_1e21_V_per_m2": 13.4, "asymmetry": 0.17}, "F4": {"Vzz_1e21_V_per_m2": 13.5, "asymmetry": 0.32}}}, "structure": {"cell": {"a": 12.735, "b": 7.389, "c": 7.521, "beta": 124.08}, "sites": [["Cs", "4i", 0.3958, 0, 0.1643], ["Hg", "2a", 0, 0, 0], ["Zn", "2c", 0, 0, 0.5], ["Zn", "4f", 0.25, 0.25, 0.5], ["F", "4i", 0.0854, 0, 0.8307], ["F", "4i", 0.3015, 0, 0.5123], ["F", "8j", 0.1161, 0.19, 0.5436], ["F", "8j", 0.1262, 0.2315, 0.1822]], "relaxed_in": "r²SCAN", "starting_structure": "a calculated one from the Alexandria database"}, "ground_state": {"method": "r²SCAN", "program": "dft", "energy_above_hull_meV_per_atom": 5, "magnetic_order": "antiferromagnetic", "kind_of_order_is_decided_in_this_method": false}, "notes_on_the_results": {"notes": ["At Cs, Zn1, Zn2, F1, F2, F3 and F4, a coarser mesh of k-points may change the gradient by up to a quarter, or by 0.04 × 10²¹ V/m² where it is small.", "Where the asymmetry is near 1, Vzz's sign and axis say little.", "The remaining notes are on the crystal's structure and ground state.", "The crystal's relaxation began in space group R-3m with 18 atoms in the primitive cell, and didn't keep that symmetry.", "The magnetic order is undecided, since the lowest states are too close to rank with confidence.", "Against the structure on which the magnetic orders were first compared, the lowest one's relaxation shifts atoms by up to 0.14 Å.", "The ground state's Fermi level lies about 0.4 eV below a gap of about 4.0 eV, with 4 holes between them for every 36 atoms."]}, "run_times": {"this_property": ["r²SCAN single point with electric field gradients (36 atoms, 192 k-points, spin-polarised): 73 s on 16 vCPUs (Intel Xeon).", "r²SCAN single point with electric field gradients on a coarser k-mesh as a check (36 atoms, 98 k-points, spin-polarised): 48 s on 16 vCPUs (Intel Xeon).", "Together these used 32 vCPU-minutes."]}}